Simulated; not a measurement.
{"formula": "ScHf2Fe4Si4", "space_group": "C2/m", "property": "magnetic moments under pressure", "method": {"name": "r²SCAN, from cells of slightly less and more volume with the shape and atoms relaxed, at 0 K", "program": "dft", "known_error": "In our tests of r²SCAN on three strongly magnetic metals, the net moment's fall with pressure was within 12% of the measured one in two of them, but three times too small in YFe₂, and in 29 crystals whose d ln m/d ln V was 1 or more, another meta-GGA found no magnetic order in half, and typically differed by a factor of two in the rest."}, "notes": ["The values leave out spin–orbit coupling.", "The remaining notes are on the crystal's structure and ground state.", "r²SCAN puts the magnetic metals Cr, Fe and Co too low in energy beside many of their compounds, so one that has been made can seem unstable, most of all where that element is among its competing phases.", "r²SCAN can give a metal moments that are too large, or that the real one lacks, and can choose the wrong order."], "structure": {"cell": {"a": 14.115, "b": 3.892, "c": 6.541, "beta": 116.67}, "sites": [["Sc", "2a", 0, 0, 0], ["Hf", "4i", 0.1239, 0, 0.5993], ["Fe", "4i", 0.3131, 0, 0.0043], ["Fe", "4i", 0.3282, 0, 0.6403], ["Si", "4i", 0.2208, 0, 0.2407], ["Si", "4i", 0.495, 0, 0.3056]], "relaxed_in": "r²SCAN", "starting_structure": "a calculated one from the Open Quantum Materials Database"}, "values": {"log_moment_slope_with_log_volume": 1.51, "hydrostatic_bulk_modulus_GPa": 146}, "ground_state": {"method": "r²SCAN", "program": "dft", "energy_above_hull_meV_per_atom": 30, "magnetic_order": "antiferromagnetic"}, "notes_on_the_results": {"notes": ["With 2% less and more volume (steps of 0.02 in ln V), and the shape and atoms relaxed, in the same magnetic order, the pressure changes by +3.04 and −2.79 GPa, which is a bulk modulus of 146 GPa. Each 1% of volume changes a by 0.30%, b by 0.33% and c by 0.35%, and the angles too.", "The integral of the spin density's size, which is 0.88 μB per atom, changes by −3.08% when squeezed and by +2.96% when stretched, so d ln m/d ln V is 1.51.", "The remaining notes are on the crystal's structure and ground state.", "The crystal's relaxation began in space group Immm with 11 atoms in the primitive cell, and didn't keep that symmetry.", "Against the structure on which the magnetic orders were first compared, the lowest one's relaxation shifts atoms by up to 0.16 Å."]}, "run_times": {"this_property": ["r²SCAN relaxation in a fixed cell, 9 runs (22 atoms, 300 k-points, spin-polarised): from 2.7 min (2 steps) to 7.9 min (6 steps) on 16 vCPUs (Intel Xeon), summing to 45 min."]}}